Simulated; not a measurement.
{"formula": "Si7C", "space_group": "P-43m", "property": "pair of antisites", "of": {"defect": "C and Si on each other's sites", "charge": 0}, "method": {"name": "r²SCAN supercell, relaxed in a fixed cell", "program": "dft", "known_error": "It wasn't checked against measurement; in seven tests a larger cell changed it by up to 0.34 eV, and may change it by more where the two atoms aren't neighbours or leave their sites."}, "notes": ["Two nearby atoms of unlike elements, from among C and Si, were exchanged in a supercell of 64 atoms that repeats every 10.3 Å, and all atoms were relaxed in the fixed cell.", "An element's sites are numbered in the order in which the structure lists them."], "structure": {"cell": {"a": 5.172}, "sites": [["Si", "3c", 0, 0.5, 0.5], ["Si", "4e", 0.2249, 0.2249, 0.2249], ["C", "1a", 0, 0, 0]], "relaxed_in": "r²SCAN", "starting_structure": "an ordered model of a disordered alloy, made by putting other elements into a structure from the Materials Project or the Crystallography Open Database and relaxing it with the learned potential PET-OMat"}, "values": {"energy_to_exchange_two_nearby_atoms_eV": -1.13}, "ground_state": {"method": "r²SCAN", "program": "dft", "energy_above_hull_meV_per_atom": 261, "magnetic_order": "none"}, "notes_on_the_results": {"notes": ["The cheapest pair is C–Si2 (2.01 Å), whose exchange takes −1.13 eV. Since that is below zero, the crystal is lower with some atoms exchanged than in this order.", "The mean distance to the atoms that were nearest to each site goes from 2.01 to 2.31 Å with Si on C's site (1 C and 3 Si, which end at 2.03 to 2.41 Å) and from 2.01 to 2.03 Å with C on Si2's site (1 Si). The distances that shorten by 0.4 Å or more, to under 3.6 Å, are 6 Si–Si from 3.66 to 3.22 Å.", "A learned potential (PET-OMat) gave DFT its first guesses, and found no other low minimum by pushing the atoms around this pair, leaving aside any in which it goes back. Also relaxed: C–Si1 (3.66 Å), at the same energy. The relaxation kept any symmetry that the pair has, which may be all that stops its atoms from going back."]}, "run_times": {"this_property": ["The learned potential PET-OMat, relaxations of a supercell with an antisite pair (64 atoms, 2 defect positions): 20 s on 16 vCPUs (Intel Xeon).", "r²SCAN relaxation in a fixed cell, 3 runs (64 atoms, 3×3×3 k-mesh, 4 steps): 21 to 24 s each on 16 vCPUs (AMD EPYC), summing to 66 s.", "r²SCAN single point, 2 runs (8 atoms): 5 s (6×6×6 k-mesh) and 8 s (1,024 k-points) on 4 vCPUs (AMD EPYC).", "r²SCAN single point, 2 runs (64 atoms, 128 k-points): 41 to 66 s each on 16 vCPUs (AMD EPYC).", "Together these used 52 vCPU-minutes.", "Its runs, timed or not, include those on the perfect crystal."]}}